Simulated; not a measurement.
{"formula": "Ni2Ti3V(PO4)6", "space_group": "P1", "property": "orbital make-up of the electronic states", "method": {"name": "r²SCAN+U (U = 2.4 eV on Ni, 1.4 eV on Ti and 1 eV on V), with Löwdin's projections of the states", "program": "our DFT code", "known_error": "In our tests on eleven compounds of Cr to Ni, VASP's U, which acts on other orbitals than our DFT code's, gave the d states 1 to 9 points more of the valence edge, in one made the lowest empty state another band's, and moved the d states' centre up by up to 0.4 eV and the anion's p down by up to 0.6 in the five where those were compared, while another choice of orbitals often changes a share by 10 to 60% of itself."}, "notes": ["Our DFT code projects the states on free atoms' orbitals, made orthogonal by Löwdin's method, and our own script averages over energy, so counts and shares are approximate.", "A shell's centre is the mean energy of the middle 80% of its filled states, over all its element's atoms, and its marks are the means around their 10% and 90% points. Its count includes its share of the bonds, so a formally empty shell has one too.", "What a shell has below the lowest energy that is counted, as in the 2s bands of N, O and F, is left out, so its count can be short.", "Energies are from the valence-band top, and states are counted down to −12 eV. A shell may have gaps between its marks, so its centre is a mean and needn't be a level. Weight in a distant band can pull a mark far out, and the centre too.", "The U lowers the filled states of the shell that it acts on and raises the empty ones, so these figures depend on its size.", "The shares of the highest filled and the lowest empty state are means over any states that are degenerate with them. Those within 0.3 eV can differ, since a flatter band nearby can outweigh that state.", "The rest of the states lies in shells that aren't named, such as most elements' outer s, or in no orbital, as between the atoms. Most metals' empty p shells aren't projected on, so their neighbours' counts and shares take in part of that weight.", "The remaining notes are on the crystal's structure and ground state.", "In our tests on oxides, the gap in r²SCAN with a U missed measured ones by 0.5 eV on average, and was about as often too wide as too narrow.", "r²SCAN+U can choose the wrong magnetic order, or give one to a crystal that really has none.", "With a U, an order of the d orbitals can distort a crystal far more than it really does."], "caution": "The crystal's structure or ground state is in some doubt; see the notes after the results.", "structure": {"cell": {"a": 8.398, "b": 8.412, "c": 8.428, "alpha": 61.17, "beta": 61.32, "gamma": 61.31}, "sites": [["Ni", "1a", 0, 0, 0], ["Ni", "1a", 0.4992, 0.4997, 0.4976], ["Ti", "1a", 0.1419, 0.141, 0.14], ["Ti", "1a", 0.3542, 0.3547, 0.3521], ["Ti", "1a", 0.6451, 0.6446, 0.643], ["V", "1a", 0.858, 0.8611, 0.8586], ["P", "1a", 0.0473, 0.7477, 0.4564], ["P", "1a", 0.2484, 0.5464, 0.9491], ["P", "1a", 0.4579, 0.0466, 0.7463], ["P", "1a", 0.5466, 0.9514, 0.2482], ["P", "1a", 0.7484, 0.4583, 0.0448], ["P", "1a", 0.9506, 0.2487, 0.5443], ["O", "1a", 0.0109, 0.8111, 0.6124], ["O", "1a", 0.053, 0.9043, 0.2591], ["O", "1a", 0.092, 0.7434, 0.9438], ["O", "1a", 0.1125, 0.3218, 0.4905], ["O", "1a", 0.1811, 0.3917, 0.985], ["O", "1a", 0.2457, 0.5867, 0.4348], ["O", "1a", 0.2612, 0.0521, 0.9027], ["O", "1a", 0.3218, 0.491, 0.1109], ["O", "1a", 0.3919, 0.9871, 0.1807], ["O", "1a", 0.4099, 0.5648, 0.7524], ["O", "1a", 0.4391, 0.2443, 0.5852], ["O", "1a", 0.4906, 0.1127, 0.3222], ["O", "1a", 0.5112, 0.8864, 0.6718], ["O", "1a", 0.564, 0.7537, 0.4097], ["O", "1a", 0.5874, 0.438, 0.2423], ["O", "1a", 0.6137, 0.0092, 0.8132], ["O", "1a", 0.6733, 0.5113, 0.885], ["O", "1a", 0.7436, 0.9464, 0.0933], ["O", "1a", 0.7531, 0.4099, 0.5635], ["O", "1a", 0.8122, 0.6156, 0.0086], ["O", "1a", 0.887, 0.6728, 0.5085], ["O", "1a", 0.905, 0.2616, 0.0506], ["O", "1a", 0.9445, 0.0922, 0.7418], ["O", "1a", 0.9863, 0.1824, 0.3898]], "relaxed_in": "r²SCAN+U (U = 2.4 eV on Ni, 1.4 eV on Ti and 1 eV on V)", "starting_structure": "a calculated one from the Materials Project"}, "values": {"filled_shells": {"Ni 3d": {"electrons_per_atom": 8.2, "centre_eV": -5.47, "lower_mark_eV": -7.9, "upper_mark_eV": -4.0}, "Ti 3d": {"electrons_per_atom": 2.0, "centre_eV": -5.75, "lower_mark_eV": -9.6, "upper_mark_eV": -0.6}, "V 3d": {"electrons_per_atom": 3.0, "centre_eV": -3.22, "lower_mark_eV": -8.2, "upper_mark_eV": -0.9}, "P 3p": {"electrons_per_atom": 1.0, "centre_eV": -7.84, "lower_mark_eV": -9.1, "upper_mark_eV": -5.0}, "O 2p": {"electrons_per_atom": 5.0, "centre_eV": -5.6, "lower_mark_eV": -9.2, "upper_mark_eV": -3.2}}, "shares_within_0.3_eV_of_the_valence_band_top_percent": {"Ti 3d": 86, "O 2p": 9, "P 3p": 1, "the rest": 4}, "shares_within_0.3_eV_of_the_conduction_band_bottom_percent": {"Ti 3d": 64, "Ni 3d": 12, "O 2p": 11, "V 3d": 8, "P 3p": 2, "the rest": 4}, "shares_of_the_highest_filled_state_percent": {"Ti 3d": 85, "O 2p": 9, "P 3p": 1, "the rest": 4}, "shares_of_the_lowest_empty_state_percent": {"Ti 3d": 83, "O 2p": 12, "the rest": 5}, "other_spins_edge_below_the_valence_band_top_eV": 0.92, "other_spins_edge_above_the_conduction_band_bottom_eV": 0.02, "top_and_bottom_have_opposite_spins": false}, "ground_state": {"method": "r²SCAN+U", "program": "our DFT code", "energy_above_hull_meV_per_atom": 19, "magnetic_order": "ferrimagnetic", "kind_of_order_is_decided_in_this_method": false}, "notes_on_the_results": {"notes": ["The remaining notes are on the crystal's structure and ground state.", "The crystal's structure is within 0.1 Å of space group R3.", "The crystal's relaxation began in space group R3 with 36 atoms in the primitive cell, and didn't keep that symmetry.", "The lowest calculated mixture of competing phases rests on the fitted energy of Ni, with which that metal's compounds are usually off by 0.1 eV for each of its atoms, and seldom by over 0.3. Alloys and other metal-rich compounds of Ni are left out in r²SCAN+U, and one of them might lower the mixture.", "The magnetic order is undecided, since the lowest states are too close to rank with confidence.", "The electrons with a U may settle in several states, and this is the lowest that a search found in this cell."]}, "run_times": {"this_property": ["Our DFT code, r²SCAN+U single point with density of states (36 atoms, 5×5×5 k-mesh, 8×8×8 k-mesh for the density of states, spin-polarised): 15 min on 16 vCPUs (AMD EPYC)."]}}